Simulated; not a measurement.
{"formula": "Fe2Pt8Cu", "space_group": "C2/m", "property": "Bader charges", "method": {"name": "r²SCAN, with Bader's analysis of the density", "program": "our DFT code", "known_error": "In our tests on over 100 crystals, our DFT code's and VASP's mean charges of an element differed by 0.01 e in the median, and by about 0.3 e at most, in perchlorates, where our DFT code's match a calculation with all the electrons."}, "notes": ["Sites are numbered by element in the order of the structure's list, and are given only where an element's atoms differ by 0.05 e or more.", "A Bader charge is not an oxidation state: in a salt it's usually smaller, and in an alloy it also counts how the atoms share the space.", "Our own script averages the atoms' charges, and gives any maximum of the density on a bond between two like atoms of a non-metal or metalloid to those atoms.", "Electrons between the atoms, as in an electride, count as an atom's unless the density has a maximum there.", "The values leave out spin–orbit coupling.", "The remaining notes are on the crystal's structure and ground state.", "r²SCAN puts the magnetic metals Cr, Fe and Co too low in energy beside many of their compounds, so one that has been made can seem unstable, most of all where that element is among its competing phases.", "r²SCAN can give a metal moments that are too large, or that the real one lacks, and can choose the wrong order."], "values": {"mean_charges_e": {"Fe": 0.97, "Pt": -0.3, "Cu": 0.46}, "charges_of_unlike_sites_e": {"Pt1": -0.33, "Pt2": -0.3, "Pt3": -0.35, "Pt4": -0.22}, "mean_basin_volumes_Å3": {"Fe": 9.5, "Pt": 16.4, "Cu": 10.3}}, "structure": {"cell": {"a": 13.849, "b": 3.902, "c": 6.175, "beta": 106.06}, "sites": [["Fe", "4i", 0.2736, 0, 0.3509], ["Pt", "4i", 0.0987, 0, 0.4594], ["Pt", "4i", 0.1803, 0, 0.9171], ["Pt", "4i", 0.358, 0, 0.8014], ["Pt", "4i", 0.4538, 0, 0.2714], ["Cu", "2a", 0, 0, 0]], "relaxed_in": "r²SCAN", "starting_structure": "a calculated one from the Alexandria database"}, "ground_state": {"method": "r²SCAN", "program": "our DFT code", "energy_above_hull_meV_per_atom": 48, "magnetic_order": "ferromagnetic"}, "run_times": {"this_property": ["Our DFT code, r²SCAN single point with Bader charges (11 atoms, 588 k-points, spin-polarised): 2.3 min on 16 vCPUs (Intel Xeon)."]}}